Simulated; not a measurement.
{"formula": "Mg2RhIn", "space_group": "P6_3/mmc", "property": "Bader charges", "method": {"name": "r²SCAN, with Bader's analysis of the density", "program": "our DFT code", "known_error": "In our tests on over 100 crystals, our DFT code's and VASP's mean charges of an element differed by 0.01 e in the median, and by about 0.3 e at most, in perchlorates, where our DFT code's match a calculation with all the electrons."}, "notes": ["A Bader charge is not an oxidation state: in a salt it's usually smaller, and in an alloy it also counts how the atoms share the space.", "Our own script averages the atoms' charges, and gives any maximum of the density on a bond between two like atoms of a non-metal or metalloid to those atoms.", "Electrons between the atoms, as in an electride, count as an atom's unless the density has a maximum there."], "values": {"mean_charges_e": {"Mg": 1.49, "Rh": -2.7, "In": -0.28}, "mean_basin_volumes_Å3": {"Mg": 7.1, "Rh": 36.5, "In": 26.2}}, "structure": {"cell": {"a": 4.621, "c": 8.313}, "sites": [["Mg", "4f", "1/3", "2/3", 0.5772], ["Rh", "2c", "1/3", "2/3", 0.25], ["In", "2b", 0, 0, 0.25]], "relaxed_in": "r²SCAN", "starting_structure": "a calculated one from the Alexandria database"}, "ground_state": {"method": "r²SCAN", "program": "our DFT code", "energy_above_hull_meV_per_atom": 26, "magnetic_order": "none"}, "run_times": {"this_property": ["Our DFT code, r²SCAN single point with Bader charges (8 atoms, 726 k-points): 15 s on 4 vCPUs (AMD EPYC)."]}}